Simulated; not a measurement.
{"formula": "La2Pd4AgAs3", "space_group": "P-4m2", "property": "orbital make-up of the electronic states", "method": {"name": "r²SCAN, with Löwdin's projections of the states", "program": "our DFT code", "known_error": "In our tests on 61 crystals, our DFT code and VASP agreed within 0.05 eV on a centre and 1 point on a share nine times in ten, but another choice of orbitals often changes a share by 10 to 60% of itself, and typically moves a centre by 0.1 eV, or by 0.3 for an early metal's d and 0.7 for a metal's p."}, "notes": ["Our DFT code projects the states on free atoms' orbitals, made orthogonal by Löwdin's method, and our own script averages over energy, so counts and shares are approximate.", "A shell's centre is the mean energy of the middle 80% of its filled states, over all its element's atoms, and its marks are the means around their 10% and 90% points. Its count includes its share of the bonds, so a formally empty shell has one too.", "Energies are from the Fermi level, and states are counted down to −12 eV, or −17 for La 5d, As 4s and As 4p. A shell may have gaps between its marks, so its centre is a mean and needn't be a level. Weight in a distant band can pull a mark far out, and the centre too.", "Densities of states are of both spins, and are converged to about 5%, except beside narrow peaks and in dips. Those at the Fermi level are averaged over about 0.1 eV, so beside a steep edge they take in its tail.", "The rest of the states lies in shells that aren't named, such as most elements' outer s, or in no orbital, as between the atoms. Most metals' empty p shells aren't projected on, so their neighbours' counts and shares take in part of that weight.", "The d shell of La is wide enough to take in part of the neighbours' states, so its weight in the filled states and at the Fermi level can be too high.", "The f shell of La is empty in the free atom, so its count is mixed in from other states, and its weight in the filled states and at the Fermi level depends much on the projection."], "values": {"filled_shells": {"La 5d": {"electrons_per_atom": 2.0, "centre_eV": -2.65, "lower_mark_eV": null, "upper_mark_eV": -0.4}, "La 4f": {"electrons_per_atom": 0.2, "centre_eV": -2.0, "lower_mark_eV": -5.0, "upper_mark_eV": -0.2}, "Pd 4d": {"electrons_per_atom": 9.3, "centre_eV": -3.31, "lower_mark_eV": -5.2, "upper_mark_eV": -1.5}, "Ag 4d": {"electrons_per_atom": 9.8, "centre_eV": -5.0, "lower_mark_eV": -5.9, "upper_mark_eV": -2.7}, "As 4s": {"electrons_per_atom": 1.6, "centre_eV": -11.59, "lower_mark_eV": -12.0, "upper_mark_eV": -6.7}, "As 4p": {"electrons_per_atom": 3.7, "centre_eV": -3.66, "lower_mark_eV": -5.7, "upper_mark_eV": -0.7}}, "states_at_the_fermi_level_per_eV_per_atom": 0.38, "mean_states_per_eV_per_atom_in_ranges_from_the_fermi_level": {"−1.5 to 0 eV": 0.58, "−0.3 to 0 eV": 0.53, "0 to 0.3 eV": 0.37, "0 to 1.5 eV": 0.37}, "shares_at_the_fermi_level_percent": {"As 4p": 30, "Pd 4d": 30, "La 5d": 22, "La 4f": 5, "As 4s": 2, "Ag 4d": 1, "the rest": 10}, "states_at_the_fermi_level_per_eV_per_atom_of_its_element": {"La 5d": 0.42, "La 4f": 0.091, "Pd 4d": 0.28, "Ag 4d": 0.045, "As 4s": 0.032, "As 4p": 0.38}}, "structure": {"cell": {"a": 4.38, "c": 10.356}, "sites": [["La", "2g", 0, 0.5, 0.2406], ["Pd", "1a", 0, 0, 0], ["Pd", "1b", 0.5, 0.5, 0], ["Pd", "2g", 0, 0.5, 0.6351], ["Ag", "1c", 0.5, 0.5, 0.5], ["As", "1d", 0, 0, 0.5], ["As", "2g", 0, 0.5, 0.8693]], "relaxed_in": "r²SCAN", "starting_structure": "a calculated one from the Alexandria database"}, "ground_state": {"method": "r²SCAN", "program": "our DFT code", "energy_above_hull_meV_per_atom": 73, "magnetic_order": "none"}, "notes_on_the_results": {"notes": ["Part of La 5d lies far down, among the s bands, which pull its lower mark down to −7.6 eV, so that isn't given as a value.", "Within 1.5 eV of the Fermi level the density of states, per eV and atom and averaged over about 0.1 eV, is highest (0.72) at −0.95 eV. Within 1.5 eV of the Fermi level it is lowest (0.29) at +1.40 eV."]}, "run_times": {"this_property": ["Our DFT code, r²SCAN single point with density of states (10 atoms, 256 k-points, 1,575-point k-mesh for the density of states): 27 s on 16 vCPUs (AMD EPYC)."]}}